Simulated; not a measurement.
{"material": "amorphous Ti₅₃Ta₃₀Nb₁₁Si₆ oxide", "nominal_atomic_percent": {"Nb": 3.43, "O": 68.8, "Si": 1.87, "Ta": 9.36, "Ti": 16.54}, "how_its_cells_were_made": "The learned potential PET-MAD-S 1.6 cooled 6 melts of about 98 atoms (starting temperature 3600 to 4300 K) at 79 to 95 K/ps, with its pressure corrected to DFT's, to 45% of their starting temperature, and then to 300 K in a few ps. VASP, in r²SCAN+rVV10 without spin, then relaxed each glass's atoms and volume at 0 K. Springs kept the hot anions from pairing. So fast a quench leaves more disorder than a real glass has, and the composition may really crystallise or unmix.", "cell": "Number 5 of 6. One cell's values scatter about the glass's.", "atoms_in_the_cell": {"Nb": 3, "O": 66, "Si": 2, "Ta": 9, "Ti": 16}, "structure": {"method": "A learned potential's quench, last relaxed in r²SCAN+rVV10 by our DFT code.", "cubic_cell_side_angstrom": 10.573, "positions_angstrom": {"Nb": [[10.4, 9.56, 6.54], [7.13, 7.56, 2.91], [1.6, 9.32, 2.0]], "O": [[0.9, 1.73, 9.88], [4.89, 9.3, 9.38], [1.37, 3.96, 10.56], [5.37, 7.08, 10.57], [0.14, 7.89, 7.76], [2.93, 3.43, 6.53], [3.08, 1.48, 4.55], [5.83, 10.23, 5.63], [7.83, 7.14, 9.44], [0.48, 5.03, 2.46], [9.13, 5.87, 6.31], [6.18, 4.79, 9.46], [7.05, 9.21, 8.1], [3.04, 9.71, 0.79], [10.19, 2.56, 7.36], [6.53, 1.11, 9.32], [9.42, 4.28, 0.15], [9.09, 3.44, 5.25], [3.37, 5.49, 1.27], [0.34, 7.23, 4.78], [5.35, 3.97, 2.8], [3.46, 1.01, 9.57], [2.53, 9.27, 3.65], [0.41, 4.71, 8.25], [8.22, 9.97, 10.15], [0.32, 9.22, 0.03], [3.83, 3.83, 9.8], [7.69, 1.97, 7.33], [7.12, 9.18, 3.84], [7.54, 8.05, 1.25], [1.57, 7.51, 1.67], [2.37, 9.17, 8.91], [4.53, 6.27, 8.05], [3.78, 0.49, 6.69], [8.37, 4.11, 8.54], [10.44, 9.49, 3.12], [4.59, 5.33, 5.21], [0.8, 0.57, 1.58], [5.44, 6.82, 2.99], [6.36, 1.68, 2.38], [8.91, 0.79, 1.54], [6.36, 7.36, 6.07], [6.1, 10.04, 0.87], [8.93, 8.37, 5.76], [3.95, 8.35, 5.5], [10.46, 0.58, 5.39], [7.0, 2.86, 0.27], [8.63, 3.58, 2.83], [1.59, 9.32, 6.03], [8.39, 10.49, 6.47], [0.02, 6.55, 10.43], [2.54, 6.42, 6.3], [5.56, 2.15, 4.86], [0.76, 4.52, 5.21], [3.15, 3.85, 3.71], [7.26, 5.39, 1.28], [2.71, 6.4, 3.78], [5.33, 2.94, 7.61], [3.41, 2.15, 1.52], [9.05, 1.67, 9.66], [10.09, 10.4, 8.23], [2.46, 6.53, 9.73], [4.73, 0.16, 3.4], [0.36, 2.26, 3.4], [8.3, 1.08, 4.14], [8.52, 6.58, 3.81]], "Si": [[9.38, 6.93, 5.14], [3.48, 9.97, 9.8]], "Ta": [[6.53, 8.6, 10.1], [1.31, 5.67, 0.95], [10.32, 3.29, 9.37], [4.27, 5.72, 9.8], [1.02, 7.88, 9.35], [7.03, 3.62, 1.98], [8.11, 0.32, 8.37], [7.92, 5.39, 10.01], [4.24, 2.2, 3.21]], "Ti": [[4.59, 6.75, 6.29], [7.06, 8.97, 6.19], [10.25, 0.41, 0.09], [9.1, 1.79, 5.98], [4.26, 2.16, 6.32], [2.76, 2.48, 10.41], [10.15, 4.4, 6.65], [6.53, 0.54, 4.07], [2.09, 7.71, 5.0], [2.68, 4.72, 5.36], [3.77, 10.2, 5.01], [10.28, 3.82, 3.66], [7.18, 0.84, 0.6], [6.7, 2.97, 8.71], [4.08, 5.53, 3.0], [9.96, 0.63, 3.15]]}}, "density": {"method": "The volume that VASP's r²SCAN+rVV10 gave after the learned potential's quench.", "known_error": "It was 4% from the measured density (root mean square) in 45 oxide glasses and dense films.", "g_per_cm3": 5.32}, "thermal_conductivity": {"method": "Calculated by the harmonic theory of Allen and Feldman, in r²SCAN+rVV10 without spin, by our plane-wave PAW DFT code. That relaxed the cell's atoms again at its volume, to 0.003 eV/Å, and found its force constants by perturbation theory, at 500 eV and Γ. They were interpolated to 4×4×4 wavevectors, with the long-ranged forces of the Born charges. A mode's diffusivity sums its couplings to the others by the heat flux, and we gave that sum's delta function a Gaussian's standard deviation of 1.3 meV, which is four spacings of the lower half of the modes. The modes have Bose–Einstein statistics, and the structure is frozen at every temperature. Anharmonicity, the long free paths of sound waves, any electrons' heat and a film's interfaces are left out.", "known_error": "It usually reads low, and it failed its check on films. For about 55 bulk oxide glasses at room temperature, it gave a median 0.8 of the measured value, and 0.65 to 1.1 for eight in ten. About a quarter of those were measured as diffusivities, which we multiplied by our own heat capacities. For 19 oxide and nitride films the median was 0.8 too, but that range was 0.5 to 1.6, and it predicted the changes between one laboratory's films no better than assuming none. In–Zn and In–Ga–Zn oxides read 0.45 to 0.75, and no oxide of Hf or Zr could be checked. Other temperatures are nearly unchecked, and the cold values can be much lower still, as Si₃N₄'s was at 100 K.", "at_300_k_w_per_m_k": 0.841, "along_x_y_and_z_at_300_k_w_per_m_k": [0.796, 0.965, 0.764], "by_temperature_w_per_m_k": {"100 K": 0.382, "150 K": 0.549, "200 K": 0.676, "250 K": 0.771, "300 K": 0.841, "400 K": 0.933, "500 K": 0.986, "600 K": 1.02}}, "dielectric_response": {"method": "Perturbation theory in r²SCAN+rVV10 by our DFT code, on a shifted 2×2×2 mesh, with the ions' part from the harmonic modes at Γ. One soft mode can dominate that part in a cell.", "known_error": "These weren't themselves checked against measurements. In 356 oxide cells both constants were a median 2% above those of a method in VASP, whose static constant erred by about 25% against measured oxides. That one was 1.6 to 1.8 times too high for five of nine films with much La or Zr, and only 0.4 to 0.6 of the four highest measured constants, those of Nb₂O₅, SrTa₂O₆, LaLuO₃ and a bismuth borate.", "electronic_dielectric_constant": 4.83, "static_dielectric_constant": 22.1, "mean_born_charges_e": {"Nb": 5.99, "O": -2.47, "Si": 4.39, "Ta": 6.15, "Ti": 5.07}}, "run_times": ["r²SCAN+rVV10 relaxation, perturbation theory with a field and Allen–Feldman sums in our DFT code (96 atoms): 501 s on 16 vCPUs (AMD EPYC)."]}